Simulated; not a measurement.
{"property": "hyperfine couplings of a paramagnetic defect, as ESR and ENDOR would see them", "host": "crystalline InGaZnO₄, with Ga and Zn ordered in rows", "formula": "InGaZnO4", "defect": "Rh on a site of Ga", "symbol": "Rh_Ga", "charge": -1, "spin_S": "1/2", "method": "Every coupling is calculated by DFT, and not measured, in the plane-wave PAW program VASP 6.6.1 (a patched build), with the tensors as in Szász, Hornos, Marsman and Gali (Phys. Rev. B 88, 075202). Each is under its method's name: the screened hybrid HSE06; DD-PBE0, an unscreened hybrid with a share of 1/ε∞ = 0.247 of exact exchange (with ε∞ from r²SCAN in our DFT code); the meta-GGA r²SCAN; or the GGA PBEsol. With less exact exchange a trapped carrier tends to spread further. The cell has 168 sites, on r²SCAN's lattice from our DFT code, with one mean-value k-point, a cutoff of 405 eV and the PAW files Ga_d_GW, In_d, O, Rh_sv_GW and Zn_GW. The starting structure and the spin came from an earlier search over sites, shapes and spins, in r²SCAN and HSE06 in our DFT code. HSE06 relaxed it at that spin, aiming at forces under 0.05 eV/Å. Each method was then made self-consistent at that one structure and spin, from HSE06's orbitals. To show the one k-point's error, which is probably smaller in the hybrids, PBEsol was also run on a 2×2×2 Monkhorst–Pack mesh. The contact term includes VASP's perturbative term for the core's polarisation at O and Rh, which VASP finds with a GGA's potential in every method. It leaves out the frozen core's polarisation at Ga, In and Zn. The calculation is scalar-relativistic, with no spin–orbit coupling, and so has no g shift and no orbital term. It has no vibrations either. Nuclear spins, moments and abundances are from EasySpin's table, after Stone (IAEA INDC(NDS)-0658 and 0650). For Zn the quadrupole moment is from Stone's later table (INDC(NDS)-0833).", "lab_check": "For transition-metal guests' own nuclei, the method missed its check against 28 measured couplings: HSE06's median error in a coupling's size was 39%, with 8 within 30%. DD-PBE0's was 39%, r²SCAN's 51% and PBEsol's 48%. Even the 16 d³ and d⁵ ions of V to Fe, which have little orbital moment, were all too small in size in HSE06, by 30 to 57%. The 5 d⁷ and d⁸ ions of Co, Ni and Cu, whose orbital term is left out, were all too large, by 15 to 216%. For nuclei other than transition-metal guests' own, the method passed its check against 73 measured couplings of 45 centres: HSE06's median error in a coupling's size was 7%, with 65 within 30%. DD-PBE0's was 7%, r²SCAN's 10% and PBEsol's 19%. HSE06's median error in 16 measured quadrupole couplings' sizes was 8%, and 58 of 71 centres had the point group of their source's model. Signs weren't checked, and many of the measured values were read from abstracts or from others' tables. Another 8 measured centres have no finished calculation.", "known_error": "In tests in HSE06 on a few centres, the largest coupling of the atom with the most spin changed by up to 7% in a cell twice as large (5 centres, in SiC, AlN, Si₃N₄ and HfO₂), by up to 3% with a higher cutoff and finer grids (9 centres), and by under 1% when relaxed further (10). In the first two of those tests, weaker couplings changed by up to 11% and 6%. All of those were at the Γ point. For five more centres in smaller cells of InGaZnO₄, In₂O₃ and ZnO, three of them at a mean-value point, the higher cutoff and finer grids changed none by over 4%. In narrower gaps the spin reaches further, and the errors are larger: for Se⁺ in Si, in PBEsol, 512 sites on a mesh changed the nearest Si's coupling by about 20%, and a weaker one by over a factor of two. Each PAW file was tested on a few small radicals or free ions, against all-electron X2C in PySCF in the same functional, with the coupling's operator by our own code. Each isotope below has VASP's error in a for the worst test with s-like spin, and for the worst with pure p or d spin, whose a comes from polarisation alone, where there was such a test. Those errors are percentages of the all-electron HSE06 value, and a positive one lies on the side away from zero. With p or d spin, much of r²SCAN's and PBEsol's difference from HSE06 in a is this error in the core's treatment, so b and the atoms' spins compare the functionals more fairly. The field gradients weren't tested in that way. Quadrupole couplings of B, Zn, Ga, Ge and In may be somewhat off. Searching 47 defects again, with three times the random moves, found a state that was over 0.1 eV lower at 5 of their 154 stable charges (3%), all in oxides.", "definitions": "Couplings are for H = S·A·I, with the state's whole spin S, and include the sign of the isotope's magnetic moment. The isotropic part a is the contact term. The axial part b is half of the dipolar principal value of largest size, so an axial tensor has a + 2b along its axis and a − b across it. At g = 2, 28.0 MHz splits a line by 1 mT. Vzz is the electric field gradient's principal value of largest size, and η is |Vxx − Vyy|/|Vzz|. In the methods other than HSE06, b and Vzz are from the principal values whose axes lie nearest to HSE06's. An atom's spin is the net spin, in electrons, of all the space that is nearer to it than to any other atom, so a vacancy's is shared among its neighbours. The parts by angular momentum are those within its PAW sphere, which misses much of a diffuse orbital and can take in some of a neighbour's. Places are in Å from the defect's middle. They and the axes are in the Cartesian frame of the primitive cell below. A small v is a vacancy.", "notes": ["Another state, with S = 3/2, was relaxed too, and in HSE06 lies 0.30 eV above this one.", "Spin lies in the d shell of Rh. Except in high-spin d⁵ and octahedral d³, the missing orbital term can change its couplings by up to a factor of three, or even their sign."], "structure_in_HSE06": {"in_words": "One Rh lies on a 5-fold site of Ga, with 5 O at 2.07 to 2.25 Å.", "atoms_as_element_x_y_z_spin": ["Rh 0.00 0.00 0.00 0.81", "O 0.11 0.07 2.06 0.00", "O 0.16 0.09 -2.06 -0.01", "O -1.62 1.32 -0.21 0.03", "O 0.32 -2.06 -0.22 0.03", "O 1.92 1.12 -0.33 0.09"]}, "spin_on_all_atoms_by_element": {"HSE06": {"Ga": 0.0, "In": 0.0, "O": 0.15, "Rh": 0.81, "Zn": 0.03}, "DD-PBE0": {"Ga": 0.0, "In": 0.0, "O": 0.16, "Rh": 0.81, "Zn": 0.03}, "r²SCAN": {"Ga": 0.0, "In": 0.0, "O": 0.17, "Rh": 0.79, "Zn": 0.04}, "PBEsol": {"Ga": 0.0, "In": -0.01, "O": 0.22, "Rh": 0.74, "Zn": 0.04}, "PBEsol on the mesh": {"Ga": -0.01, "In": -0.01, "O": 0.21, "Rh": 0.77, "Zn": 0.04}}, "isotopes": {"¹⁰³Rh": {"I": "1/2", "γ/2π_MHz/T": -1.348, "natural_abundance_percent": 100.0, "tests_on_radicals": {"with pure d spin": {"all_electron_a_in_HSE06_MHz": 95.3, "VASP's_error_percent": {"HSE06": 2, "r²SCAN": 7, "PBEsol": 1}}}}, "¹⁷O": {"I": "5/2", "γ/2π_MHz/T": -5.774, "Q_barn": -0.0256, "natural_abundance_percent": 0.038, "tests_on_radicals": {"with s-like spin": {"all_electron_a_in_HSE06_MHz": -275, "VASP's_error_percent": {"HSE06": 3, "r²SCAN": 15, "PBEsol": 6}}, "with pure p spin": {"all_electron_a_in_HSE06_MHz": -58.8, "VASP's_error_percent": {"HSE06": 5, "r²SCAN": 69, "PBEsol": 19}}, "VASP's_error_in_b_in_HSE06_percent": 2}}, "⁶⁹Ga": {"I": "3/2", "γ/2π_MHz/T": 10.248, "Q_barn": 0.171, "natural_abundance_percent": 60.108, "tests_on_radicals": {"with s-like spin": {"all_electron_a_in_HSE06_MHz": 1783, "VASP's_error_percent": {"HSE06": -1, "r²SCAN": -3, "PBEsol": 0}}, "with pure p spin": {"all_electron_a_in_HSE06_MHz": -310, "VASP's_error_percent": {"HSE06": 22, "r²SCAN": 31, "PBEsol": 5}}, "VASP's_error_in_b_in_HSE06_percent": -2}}, "⁶⁷Zn": {"I": "5/2", "γ/2π_MHz/T": 2.669, "Q_barn": 0.122, "natural_abundance_percent": 4.1, "tests_on_radicals": {"with s-like spin": {"all_electron_a_in_HSE06_MHz": 577, "VASP's_error_percent": {"HSE06": -2, "r²SCAN": -1, "PBEsol": 0}}, "VASP's_error_in_b_in_HSE06_percent": 3}}, "¹¹⁵In": {"I": "9/2", "γ/2π_MHz/T": 9.386, "Q_barn": 0.77, "natural_abundance_percent": 95.71, "tests_on_radicals": {"with s-like spin": {"all_electron_a_in_HSE06_MHz": 3007, "VASP's_error_percent": {"HSE06": -3, "r²SCAN": 0, "PBEsol": 1}}, "with pure p spin": {"all_electron_a_in_HSE06_MHz": -489, "VASP's_error_percent": {"HSE06": -3, "r²SCAN": 2, "PBEsol": -2}}, "VASP's_error_in_b_in_HSE06_percent": 0}}}, "about_the_shells": "No symmetry was imposed on the runs. The approximate point group has those of the crystal's operations that keep the nearby atoms within 0.07 Å (0.2 Å in a flexible network, if its bonds match), and the main spins and their couplings within 15%, in HSE06 or on a mesh if one was run. Spins and tensors are averaged over it, since the supercell and its k-point often have less symmetry than the defect. Where they split like nuclei by more than that, the group found is too low. A shell is the nuclei of one element that lie about as far from the defect's middle and whose principal values match within about 5% of the largest, by symmetry or by chance. Its values are their mean, and its place, neighbours and axis are those of one of them. Only the defect's own atoms, those with the most spin and the most strongly coupled are given, and none that lies nearly as close to the defect's image in the next cell. The values are for one frozen structure, whose spin can be gathered on fewer atoms than ESR finds. A real centre that hops or tunnels between like distortions shows their average, and one on another of the host's sites may differ.", "approximate_point_group": "Cs", "shells": [{"nucleus": "¹⁰³Rh", "count": 1, "role": "the defect's own and the one with the most spin in HSE06", "place_Å": "0.00 0.00 0.00", "neighbours": "5 O at 2.07 to 2.25 Å", "spin_on_each_atom": {"HSE06": 0.811, "DD-PBE0": 0.811, "r²SCAN": 0.79, "PBEsol": 0.74, "PBEsol on the mesh": 0.774}, "spin_in_its_sphere_in_HSE06": {"s": 0.008, "p": 0.01, "d": 0.721}, "isotropic_a_MHz": {"HSE06": 6.95, "DD-PBE0": 8.85, "PBEsol": -15.6, "PBEsol on the mesh": -13.3}, "core's_part_of_a_in_HSE06_MHz": 13.7, "axial_b_MHz": {"HSE06": -22.0, "DD-PBE0": -22.0, "r²SCAN": -19.8, "PBEsol": -20.8, "PBEsol on the mesh": -21.0}, "principal_values_in_HSE06_MHz": [47.7, -37.1, 10.2]}, {"nucleus": "¹⁷O", "count": 1, "place_Å": "1.92 1.12 -0.33", "from_the_nearest_atom_with_the_most_spin_Å": 2.25, "neighbours": "2 Zn at 1.92 Å, 1 Ga at 1.96 Å and 1 Rh at 2.25 Å", "spin_on_each_atom": {"HSE06": 0.088, "DD-PBE0": 0.088, "r²SCAN": 0.099, "PBEsol": 0.12, "PBEsol on the mesh": 0.124}, "spin_in_its_sphere_in_HSE06": {"s": 0.009, "p": 0.071}, "isotropic_a_MHz": {"HSE06": -71.9, "DD-PBE0": -71.7, "r²SCAN": -78.7, "PBEsol": -73.7, "PBEsol on the mesh": -71.3}, "core's_part_of_a_in_HSE06_MHz": 11.1, "axial_b_MHz": {"HSE06": -14.4, "DD-PBE0": -14.3, "r²SCAN": -15.8, "PBEsol": -17.6, "PBEsol on the mesh": -17.8}, "principal_values_in_HSE06_MHz": [-101, -57.6, -57.4], "axis_of_b_in_HSE06": "0.85 0.49 -0.21", "quadrupole_coupling_eQVzz/h_MHz": {"HSE06": -0.65, "DD-PBE0": -0.64, "r²SCAN": -0.75, "PBEsol": -1.11, "PBEsol on the mesh": -1.18}, "η_in_HSE06": 0.29}, {"nucleus": "⁶⁹Ga", "count": 1, "place_Å": "1.81 1.05 -2.29", "from_the_nearest_atom_with_the_most_spin_Å": 3.1, "neighbours": "5 O at 1.92 to 1.98 Å", "spin_on_each_atom": {"HSE06": 0.0, "DD-PBE0": 0.0, "r²SCAN": 0.0, "PBEsol": 0.0, "PBEsol on the mesh": -0.001}, "spin_in_its_sphere_in_HSE06": {"s": -0.001}, "isotropic_a_MHz": {"HSE06": -13.0, "DD-PBE0": -12.7, "r²SCAN": -14.7, "PBEsol": -20.6, "PBEsol on the mesh": -26.0}, "axial_b_MHz": {"HSE06": 0.41, "DD-PBE0": 0.4, "r²SCAN": 0.47, "PBEsol": 0.42, "PBEsol on the mesh": 0.43}, "principal_values_in_HSE06_MHz": [-13.5, -13.3, -12.1], "axis_of_b_in_HSE06": "0.77 0.44 -0.46", "quadrupole_coupling_eQVzz/h_MHz": {"HSE06": -12.9, "DD-PBE0": -13.0, "r²SCAN": -12.7, "PBEsol": -13.1, "PBEsol on the mesh": -13.0}, "η_in_HSE06": 0.25}, {"nucleus": "¹⁷O", "count": 2, "place_Å": "0.32 -2.06 -0.22", "from_the_nearest_atom_with_the_most_spin_Å": 2.09, "neighbours": "1 Ga at 1.81 Å, 2 Zn at 1.95 to 2.19 Å and 1 Rh at 2.09 Å", "spin_on_each_atom": {"HSE06": 0.028, "DD-PBE0": 0.028, "r²SCAN": 0.029, "PBEsol": 0.04, "PBEsol on the mesh": 0.043}, "spin_in_its_sphere_in_HSE06": {"p": 0.015}, "isotropic_a_MHz": {"HSE06": -1.44, "DD-PBE0": -1.43, "r²SCAN": -3.73, "PBEsol": -0.38, "PBEsol on the mesh": -1.51}, "core's_part_of_a_in_HSE06_MHz": 2.79, "axial_b_MHz": {"HSE06": -5.16, "DD-PBE0": -5.16, "r²SCAN": -5.35, "PBEsol": -5.56, "PBEsol on the mesh": -5.37}, "principal_values_in_HSE06_MHz": [-11.8, 4.71, 2.75], "axis_of_b_in_HSE06": "0.77 0.64 -0.03", "quadrupole_coupling_eQVzz/h_MHz": {"HSE06": 4.11, "DD-PBE0": 4.11, "r²SCAN": 4.09, "PBEsol": 4.21, "PBEsol on the mesh": 4.23}, "η_in_HSE06": 0.33}, {"nucleus": "¹⁷O", "count": 1, "place_Å": "-3.17 -1.83 -0.24", "from_the_nearest_atom_with_the_most_spin_Å": 3.67, "neighbours": "2 Ga at 1.87 to 2.15 Å and 2 Zn at 1.99 Å", "spin_on_each_atom": {"HSE06": 0.008, "DD-PBE0": 0.008, "r²SCAN": 0.01, "PBEsol": 0.011, "PBEsol on the mesh": 0.01}, "spin_in_its_sphere_in_HSE06": {"s": 0.001, "p": 0.005}, "isotropic_a_MHz": {"HSE06": -8.35, "DD-PBE0": -8.36, "r²SCAN": -10.7, "PBEsol": -12.2, "PBEsol on the mesh": -10.7}, "core's_part_of_a_in_HSE06_MHz": 0.66, "axial_b_MHz": {"HSE06": -1.12, "DD-PBE0": -1.13, "r²SCAN": -1.36, "PBEsol": -1.27, "PBEsol on the mesh": -1.25}, "principal_values_in_HSE06_MHz": [-10.6, -7.25, -7.22], "axis_of_b_in_HSE06": "0.81 0.47 0.34", "quadrupole_coupling_eQVzz/h_MHz": {"HSE06": -2.57, "DD-PBE0": -2.57, "r²SCAN": -2.43, "PBEsol": -2.38, "PBEsol on the mesh": -2.38}, "η_in_HSE06": 0.89}, {"nucleus": "⁶⁹Ga", "count": 1, "caution": "Some of these results are doubtful; see the notes after them.", "place_Å": "-4.77 -2.76 0.06", "from_the_nearest_atom_with_the_most_spin_Å": 5.51, "neighbours": "5 O at 1.87 to 2.15 Å", "spin_on_each_atom": {"HSE06": 0.001, "DD-PBE0": 0.001, "r²SCAN": 0.001, "PBEsol": 0.001, "PBEsol on the mesh": 0.001}, "isotropic_a_MHz": {"HSE06": 5.82, "DD-PBE0": 5.8, "r²SCAN": 8.6, "PBEsol": 10.8, "PBEsol on the mesh": 5.69}, "axial_b_MHz": {"HSE06": 0.46, "DD-PBE0": 0.46, "r²SCAN": 0.56, "PBEsol": 0.57, "PBEsol on the mesh": 0.54}, "principal_values_in_HSE06_MHz": [6.74, 5.37, 5.37], "axis_of_b_in_HSE06": "0.85 0.49 -0.18", "quadrupole_coupling_eQVzz/h_MHz": {"HSE06": 7.74, "DD-PBE0": 7.75, "r²SCAN": 7.28, "PBEsol": 6.54, "PBEsol on the mesh": 6.52}, "η_in_HSE06": 0.61, "notes_on_the_results": {"caution": ["Between the one k-point and the mesh, PBEsol differs by over a third in this shell's largest hyperfine coupling, so every method is rough there."]}}, {"nucleus": "⁶⁷Zn", "count": 2, "place_Å": "-1.46 -2.77 0.15", "from_the_nearest_atom_with_the_most_spin_Å": 3.14, "neighbours": "4 O at 1.95 to 1.99 Å", "spin_on_each_atom": {"HSE06": 0.013, "DD-PBE0": 0.013, "r²SCAN": 0.014, "PBEsol": 0.018, "PBEsol on the mesh": 0.017}, "spin_in_its_sphere_in_HSE06": {"s": -0.001, "d": 0.005}, "isotropic_a_MHz": {"HSE06": -5.01, "DD-PBE0": -5.04, "r²SCAN": -5.27, "PBEsol": -3.3, "PBEsol on the mesh": -4.07}, "axial_b_MHz": {"HSE06": -0.67, "DD-PBE0": -0.68, "r²SCAN": -0.85, "PBEsol": -1.04, "PBEsol on the mesh": -1.05}, "principal_values_in_HSE06_MHz": [-6.36, -4.73, -3.95], "axis_of_b_in_HSE06": "0.14 -0.09 0.99", "quadrupole_coupling_eQVzz/h_MHz": {"HSE06": 6.14, "DD-PBE0": 6.16, "r²SCAN": 6.13, "PBEsol": 6.01, "PBEsol on the mesh": 6.02}, "η_in_HSE06": 0.93}, {"nucleus": "¹¹⁵In", "count": 2, "place_Å": "0.17 -1.80 3.14", "from_the_nearest_atom_with_the_most_spin_Å": 3.63, "neighbours": "6 O at 2.15 to 2.23 Å", "spin_on_each_atom": {"HSE06": 0.0, "DD-PBE0": 0.0, "r²SCAN": 0.0, "PBEsol": -0.001, "PBEsol on the mesh": -0.001}, "isotropic_a_MHz": {"HSE06": -4.92, "DD-PBE0": -4.72, "r²SCAN": -10.1, "PBEsol": -24.2, "PBEsol on the mesh": -31.1}, "axial_b_MHz": {"HSE06": 0.29, "DD-PBE0": 0.29, "r²SCAN": 0.3, "PBEsol": 0.36, "PBEsol on the mesh": 0.4}, "principal_values_in_HSE06_MHz": [-5.27, -5.14, -4.34], "axis_of_b_in_HSE06": "0.09 -0.52 0.85", "quadrupole_coupling_eQVzz/h_MHz": {"HSE06": 172, "DD-PBE0": 172, "r²SCAN": 163, "PBEsol": 164, "PBEsol on the mesh": 164}, "η_in_HSE06": 0.57}], "agreement_between_methods": {"about": "Each is against HSE06. The overlap is 1 − Σ|s − s′|/Σ(|s| + |s′|) over all atoms, and is 1 where their spins are the same. The counts and the mean are over the shells above that have a principal value of 5 MHz or more in HSE06, and the mean is of the changes' sizes, in the principal value whose axis lies nearest to that of HSE06's largest. DD-PBE0 has nearly HSE06's share of exact exchange in this host, so their agreement is little test.", "DD-PBE0": {"overlap_of_the_atoms'_spins": 1.0, "shells_with_the_same_sign_of_a": "8 of 8", "same_strongest_shell": true, "mean_change_in_the_largest_principal_value_percent": 1}, "r²SCAN": {"overlap_of_the_atoms'_spins": 0.97, "shells_with_the_same_sign_of_a": "8 of 8", "same_strongest_shell": true, "mean_change_in_the_largest_principal_value_percent": 30}, "PBEsol": {"overlap_of_the_atoms'_spins": 0.91, "shells_with_the_same_sign_of_a": "7 of 8", "same_strongest_shell": true, "mean_change_in_the_largest_principal_value_percent": 78}}, "host_crystal": {"space_group": "P2/m", "primitive_cell_Å": ["6.6346 0.0248 0.0275", "-1.6479 2.8543 0.0000", "1.6985 0.9806 8.6074"], "supercell_matrix": [[-2, -3, 1], [0, 3, -1], [-1, -3, -1]], "nearest_image_Å": 13.2}, "run_times": ["a rough start in PBEsol or PBEsol+U, an HSE06 relaxation, and the couplings in HSE06 and then in the three other methods, and in PBEsol on a mesh, in VASP (168 atoms): 24,862 s on 32 vCPUs (Intel Xeon).", "a rough start in PBEsol or PBEsol+U and an HSE06 relaxation of the other state, in VASP (168 atoms): 11,978 s on 32 vCPUs (AMD EPYC)."]}